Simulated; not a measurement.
{"formula": "Ti4O", "space_group": "Pmmm", "property": "optical response and colour of a metal", "method": {"name": "r²SCAN", "program": "dft", "known_error": "In our tests on 21 metals, its reflectance near 633 nm missed the measured one by 4 percentage points in the median, but by 19 to 28 in copper, TiN and AuAl₂, and in an earlier test by 38 in VN."}, "notes": ["The spectrum is that of independent particles, without local fields or spin–orbit coupling. The free electrons' damping isn't calculated, but taken as 0.1 eV. The transitions between bands are smeared by 0.1 eV, and their lifetimes, which would smooth peaks and dips, are left out.", "A reflectance is a flat surface's at normal incidence, and the colour is that of its mirror reflection in daylight. They and ε are means over polarisations. The film is free-standing and has that mean ε, and the sunlight is AM1.5G. The sphere is far smaller than the wavelength, and a value for a range is a mean over photon energy.", "The lowest plasmon is taken as the first energy at which ε₁ rises through zero with an ε₂ under 2, or under 5 if that zero is sharp. The strongest peak of energy loss can lie far higher. Over 8 eV ε₁ often grazes zero, so the plasmon can be many eV wide, and another zero could have counted. Its energy hasn't been tested against measurement."], "values": {"unscreened_plasma_energy_of_free_electrons_eV": 3.03, "least_unscreened_plasma_energy_over_polarisations_eV": 2.03, "polarisation_of_plasmon_and_onset": "along a", "lowest_plasmon_eV": 14.51, "interband_onset_eV": null, "reflectance_percent": {"450 nm": 54, "550 nm": 58, "633 nm": 58, "650 nm": 58}, "permittivity_at_633_nm": {"ε1": 2.6, "ε2": 28}, "interband_ε2": {"0.5 eV": 49, "0.75 eV": 39, "1 eV": 27, "1.25 eV": 28, "1.5 eV": 31, "2 eV": 28, "3 eV": 17, "5 eV": 7.3}, "colour_CIELAB": {"L*": 81, "a*": -2, "b*": 3, "C*": 4}, "sunlight_absorbed_by_an_opaque_piece_percent": 42, "daylight_through_a_10_nm_film_percent": 17, "width_of_hyperbolic_range_eV": 0.0, "absorption_of_a_small_sphere_in_water_um2_per_um3": {"400 to 700 nm": 13, "700 to 1350 nm": 4.1}, "mean_interband_ε2_from_800_to_2500_nm": 34}, "structure": {"cell": {"a": 4.453, "b": 5.782, "c": 8.222}, "sites": [["Ti", "1a", 0, 0, 0], ["Ti", "1d", 0.5, 0, 0.5], ["Ti", "1e", 0, 0.5, 0], ["Ti", "1h", 0.5, 0.5, 0.5], ["Ti", "4u", 0, 0.2522, 0.3269], ["Ti", "4v", 0.5, 0.2507, 0.175], ["O", "1b", 0.5, 0, 0], ["O", "1c", 0, 0, 0.5], ["O", "1f", 0.5, 0.5, 0]], "relaxed_in": "r²SCAN", "starting_structure": "a calculated one from the Open Quantum Materials Database"}, "ground_state": {"method": "r²SCAN", "program": "dft", "energy_above_hull_meV_per_atom": 16, "magnetic_order": "none"}, "notes_on_the_results": {"notes": ["The free electrons' plasma energy is 3.03 eV (3.8 along a, 2.0 along b and 2.9 along c). The plasmon is given for light polarised along a, where the crystal conducts best. That polarisation's ε₁ first rises through zero at 0.97 eV, but with an ε₂ of 31 that is too damped to count as a plasmon. The lowest zero that is sharp, or has little loss, is the plasmon at 14.51 eV.", "For light polarised along a, the ε₂ of the transitions between bands is already over 1 at 0.3 eV, the lowest energy that is looked at, so no onset is given. A clear window, in which it stays under 1 just above the plasmon, is looked for only where the plasmon lies under 5 eV.", "At 633 nm, by axis, ε is 6.8 + 33i along a, 3.3 + 26i along b and −2.2 + 23i along c. Depending on the polarisation, it reflects 59% along a, 56% along b and 58% along c, a contrast of 3 points.", "The absorption of a small sphere of it in water has no strong, clear peak between 0.5 and 5 eV, but rises to 71 μm² per μm³ by 5 eV. The sphere's plasmon needs ε₁ near −3.5 and a small ε₂.", "From 1.55 eV to 2.41 eV, ε₁ is negative for one polarisation and positive for another, and that is the widest of several such stretches. But to count as hyperbolic it has to be larger in size than ε₂ in both, and no such range is 0.05 eV wide. Within that stretch it comes nearest at 2.24 eV, where ε is −5.0 + 31i along a, 2.7 + 23i along b and −3.1 + 21i along c.", "The remaining notes are on the crystal's structure and ground state.", "Another structure of this formula, one built by analogy with a form of Zr₄O, in space group R-3, lies 9 meV per atom below the crystal."]}, "run_times": {"this_property": ["r²SCAN single point with independent-particle optics (15 atoms, 280 k-points, 126 empty bands): 72 min on 4 vCPUs (AMD EPYC)."]}}